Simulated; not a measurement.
{"formula": "PtAsP", "space_group": "P2_13", "property": "effective masses", "method": {"name": "r²SCAN without spin–orbit coupling or phonons, as the bare bands' conductivity masses, averaged over each edge's carriers at 300 K", "program": "The DFT code and BoltzTraP2 26.3.1", "known_error": "In our tests against HSE06 with spin–orbit coupling, r²SCAN's mean masses were 8% off for the electrons of 12 semiconductors and 13% off for the holes of nine, which were mostly too light."}, "notes": ["The distance to the next band is the least at one k-point, among the states within 0.1 eV of the edge.", "Coordinates of k are in the reciprocal axes of the conventional cell."], "values": {"electron_mass_mₑ": 0.2, "electron_density_of_states_mass_mₑ": 0.65, "effective_density_of_conduction_states_at_300_K_per_cm3": 1.3e+19, "conduction_bottom_at": "R", "distance_to_the_next_conduction_band_eV": 0.0, "hole_mass_mₑ": 0.23, "hole_density_of_states_mass_mₑ": 1.3, "effective_density_of_valence_states_at_300_K_per_cm3": 3.8e+19, "valence_top_at": "near k = (0.39, 0.37, 0)", "distance_to_the_next_valence_band_eV": 0.55}, "structure": {"cell": {"a": 5.866}, "sites": [["Pt", "4a", 0.2591, 0.2591, 0.2591], ["As", "4a", 0.636, 0.636, 0.636], ["P", "4a", 0.8628, 0.8628, 0.8628]], "relaxed_in": "r²SCAN", "starting_structure": "a calculated one from the Materials Project"}, "ground_state": {"method": "r²SCAN", "program": "dft", "energy_above_hull_meV_per_atom": 17, "magnetic_order": "none"}, "notes_on_the_results": {"notes": ["Four bands meet at the conduction bottom.", "The remaining notes are on the crystal's structure and ground state.", "At its size, the gap in r²SCAN is typically 20 to 40% too narrow, by our tests, and can be under half the real one."]}, "run_times": {"this_property": ["r²SCAN single point with band energies, 2 runs (12 atoms, 108 k-points): 11 s (bands at 1 k-point) and 20 s (bands at 22 k-points) on 4 vCPUs (AMD EPYC).", "r²SCAN single point with band energies, 5 runs (12 atoms, 108 k-points): from 17 s (bands at 132 k-points) to 29 s (bands at 320 k-points) on 16 vCPUs (AMD EPYC), summing to 1.7 min.", "BoltzTraP2, band interpolation and Boltzmann transport (12 atoms, 6 bands, 599 irreducible k-points): 13 s on 4 vCPUs (Intel Xeon).", "Together these used 30 vCPU-minutes."]}}